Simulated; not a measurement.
{"formula": "Nd4MgIr", "space_group": "F-43m", "property": "electric field gradients and quadrupole couplings", "method": {"name": "r²SCAN", "program": "our DFT code", "known_error": "These runs use's own PAW data, which differ from the ground state's."}, "notes": ["The gradients are for atoms at rest. Vzz is the tensor's principal value of largest size. A coupling is the size of eQVzz/h, for the isotope's tabulated quadrupole moment Q (Stone, IAEA, INDC(NDS)-0833, 2021). A site's number counts its element's sites in the structure's order.", "Spin–orbit coupling is left out, which can move the gradients at and beside Ir. In our tests it moved some heavy elements' by next to nothing, and Bi's in Bi₂Se₃ by over half.", "In our tests on five metals of lanthanides with 4f in the core, each relaxed in both codes, our DFT code's and VASP's gradients at atoms other than the lanthanide and Pt differed by up to a quarter, and small ones and their asymmetries by more.", "Any hyperfine field from the 4f moments of Nd is left out.", "The remaining notes are on the crystal's structure and ground state.", "Nd is calculated as trivalent, with its 4f electrons held in the core, so their moment and levels are left out. Its PAW file is pslibrary's, regenerated with an added f projector that was set by agreement with VASP.", "The ground state's values with spin–orbit coupling are our DFT code's without it, plus the changes that VASP finds in r²SCAN, since our DFT code can't add it with our PAW files that hold 4f electrons in the core."], "caution": "Some of these results are doubtful; see the notes after them.", "values": {"sites": {"Nd1": {"Vzz_1e21_V_per_m2": null}, "Nd2": {"Vzz_1e21_V_per_m2": null}, "Nd3": {"Vzz_1e21_V_per_m2": null}, "Mg": {"Vzz_1e21_V_per_m2": -0.01}, "Ir": {"Vzz_1e21_V_per_m2": 26.6, "asymmetry": 0.0, "Vzz_axis": "along ⟨111⟩", "isotope": "191Ir", "quadrupole_coupling_size_MHz": 525, "highest_NQR_line_MHz": 263}}}, "structure": {"cell": {"a": 14.161}, "sites": [["Nd", "16e", 0.0958, 0.0958, 0.0958], ["Nd", "24f", 0.3113, 0, 0], ["Nd", "24g", 0.5615, 0.25, 0.25], ["Mg", "16e", 0.3284, 0.3284, 0.3284], ["Ir", "16e", 0.8913, 0.8913, 0.8913]], "relaxed_in": "r²SCAN", "starting_structure": "a calculated one from the Materials Project"}, "ground_state": {"method": "r²SCAN", "program": "our DFT code", "energy_above_hull_meV_per_atom": 0, "magnetic_order_without_4f_moments": "none"}, "notes_on_the_results": {"notes": ["In 10²¹ V/m², Vzz comes out as −4.88 (asymmetry 0.00) at Nd1, +0.66 (asymmetry 0.46) at Nd2 and −11.3 (asymmetry 0.22) at Nd3. That isn't given as a value, since the 4f electrons are frozen as a round shell, which leaves out their own gradient.", "Among the atoms of Ir, Vzz lies along 4 different directions.", "By Löwdin's projections in our DFT code, Ir's d orbitals hold 8.13 electrons, and dxy + dx²−y² − (dxz + dyz)/2 − dz² is −0.01, with z along the axis of Vzz. These counts move charge from anions to cations, so they compare only between sites with like neighbours, and to about 0.03 electron. A positive imbalance makes Vzz more positive, but uneven p orbitals, which aren't counted, often outweigh it.", "The gradient at Ir is less sure than the known error says.", "At Mg, a coarser mesh of k-points may change the gradient by up to a quarter, or by 0.04 × 10²¹ V/m² where it is small.", "At Mg the asymmetry comes out as 0.00, and 25Mg's coupling and highest NQR line as 0.038 and 0.011 MHz. Only Vzz is given as a value, and it shows only that the gradient is near zero, since in a metal so small a one may be mostly the k-mesh's noise."]}, "run_times": {"this_property": ["Our DFT code, r²SCAN single point with electric field gradients (24 atoms, 7×7×7 k-mesh): 1.9 min on 4 vCPUs (Intel Xeon).", "Our DFT code, r²SCAN single point with electric field gradients on a coarser k-mesh as a check (24 atoms, 5×5×5 k-mesh): 2.4 min on 4 vCPUs (Intel Xeon).", "Our DFT code, r²SCAN single point (24 atoms, 5×5×5 k-mesh): 68 s on 4 vCPUs (AMD EPYC).", "Together these used 22 vCPU-minutes."]}}